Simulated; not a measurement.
{"material": "amorphous Al₀.₈Si₀.₂O₁.₆ on GaN", "family": "amorphous insulators on GaN and silicon carbide", "design": {"channel": "GaN", "host": "Al", "guest": "Si", "share": 0.2, "nitrogen": 0}, "what": "one cell of amorphous Al₀.₈Si₀.₂O₁.₆", "formula": "Al36O72Si9", "method": "Quenched from the melt with the learned potential PET-MAD, which also gave the vibrations, and relaxed with its cell in r²SCAN (our DFT code). The gap with vibrations is from one snapshot, so its difference from the gap at rest is noisy. A gap is at Γ. It passes over one filled level for every 20 anions, and up to as many empty ones that are spread over fewer than ten atoms. Our DFT code is version 0.2.0, and VASP is version 6.6.1, in our patched build r10. PET-MAD gives forces in two ways, as the gradient of its energy and by a quicker direct prediction, which needn't agree with it. This cell was quenched with the gradient, and the glasses in the method's own check against measurements with the direct forces. The optical permittivity is from r²SCAN in VASP.", "check_against_measurements": {"summary": "Barriers for holes were compared with 18 photoemission values from three groups, mostly of simple oxides on GaN. A change of insulator within one group's values was 0.63 eV off, against 1.03 eV for predicting no change, but among the metal oxides alone it was hardly better than predicting no change. Barriers for electrons failed the same check (1.6 eV off, no better than no change), and oxynitrides, the interface's own dipole and the other properties are unchecked.", "properties": {"barrier for holes": {"bar": "missed, with an error in a change of 0.63 eV, where 0.5 was allowed and predicting no change gives 1.03", "least_change_taken_as_resolved": "0.65 eV"}}, "failed": {"barrier for electrons": "an error in a change of 1.63 eV, against a bar of 0.50 and 1.60 for predicting no change"}}, "known_limit": "Against 12 measured cases on GaN and SiC, ten of this method's conduction edges were within about 0.8 eV, as often high as low. MgO's was about 3 eV too low, and that of an oxide of Al and Ti 1.5 eV too high. So a change in the barrier for electrons between insulators was no better than predicting none.", "caveats": ["By our own rule, a cell is partly crystallised if its cations' strongest Bragg peak is over half a perfect crystal's. Glassy ones have 0.15 to 0.4 of it, and some lie between.", "The hybrid's gaps of these glasses can miss those of real films by about 2 eV either way. Silica's is 9.9 eV against a measured 8.9 (Afanas'ev and Stesmans, 2000), and MgO's barriers on GaN are 2.3 eV for holes and 0.1 for electrons, against a measured 1.2 and 2.8 (Supardan and colleagues, 2019)."], "quench_ps": 13.8, "partly_crystallised": false, "density_g_cm3": 2.859, "optical_permittivity_zz": 2.591, "gap_ev": {"r2scan": 4.55, "hse06": 5.663, "dielectric_dependent_pbe0": 7.796, "dielectric_dependent_pbe0_with_vibrations": 7.496}, "cations": {"Al": {"anions_around": 4.444, "median_bond_angstrom": 1.809}, "Si": {"anions_around": 4.0, "median_bond_angstrom": 1.632}}, "largest_force_left_ev_angstrom": 0.03, "structure_from_learned_potential": {"lattice_angstrom": [[11.23, 0.0, 0.0], [0.0, 11.23, 0.0], [0.0, 0.0, 11.23]], "sites_fractional": [["O", 0.2913, 0.5521, 0.5138], ["Al", 0.8158, 0.4903, 0.7099], ["O", 0.7373, 0.8425, 0.2214], ["O", 0.8064, 0.6723, 0.9566], ["Al", 0.7517, 0.7031, 0.2749], ["O", 0.4972, 0.5808, 0.8876], ["Si", 0.0456, 0.3703, 0.7639], ["Si", 0.7242, 0.712, 0.851], ["Al", 0.9274, 0.313, 0.0981], ["O", 0.1838, 0.1895, 0.4856], ["O", 0.3165, 0.2114, 0.2779], ["Al", 0.1035, 0.4894, 0.9884], ["O", 0.3669, 0.0441, 0.5007], ["Al", 0.5713, 0.6792, 0.4806], ["O", 0.4156, 0.4858, 0.32], ["O", 0.3775, 0.4429, 0.7126], ["Al", 0.3054, 0.0589, 0.813], ["Al", 0.5643, 0.9518, 0.8913], ["O", 0.0888, 0.8153, 0.3109], ["Si", 0.9427, 0.6178, 0.4704], ["O", 0.1228, 0.4277, 0.6563], ["O", 0.2036, 0.2003, 0.0717], ["O", 0.7884, 0.585, 0.1729], ["O", 0.7024, 0.5983, 0.7571], ["O", 0.1318, 0.3671, 0.8852], ["Al", 0.454, 0.7268, 0.8489], ["O", 0.936, 0.2867, 0.4707], ["O", 0.9595, 0.9766, 0.1669], ["Al", 0.2919, 0.8932, 0.017], ["O", 0.7794, 0.0518, 0.0828], ["O", 0.9636, 0.1837, 0.0254], ["Al", 0.2597, 0.3015, 0.9714], ["O", 0.1932, 0.0487, 0.7024], ["O", 0.9486, 0.9753, 0.9224], ["O", 0.2446, 0.8478, 0.5639], ["O", 0.8666, 0.5942, 0.595], ["O", 0.9924, 0.2448, 0.7228], ["Al", 0.0417, 0.9616, 0.3173], ["Al", 0.5086, 0.5701, 0.2311], ["O", 0.2038, 0.9826, 0.9147], ["O", 0.6971, 0.0155, 0.8494], ["Si", 0.9183, 0.3704, 0.3601], ["Al", 0.9213, 0.9844, 0.539], ["Al", 0.079, 0.9776, 0.7989], ["O", 0.4476, 0.7794, 0.475], ["Al", 0.8058, 0.7472, 0.6178], ["Al", 0.8338, 0.9627, 0.809], ["Si", 0.1287, 0.7339, 0.2022], ["O", 0.7813, 0.4102, 0.336], ["O", 0.9281, 0.8245, 0.5666], ["O", 0.778, 0.3462, 0.6531], ["O", 0.9953, 0.496, 0.4049], ["Al", 0.2127, 0.0427, 0.5448], ["O", 0.5363, 0.5326, 0.5465], ["O", 0.5864, 0.4729, 0.1321], ["Al", 0.6281, 0.2986, 0.6487], ["Al", 0.8909, 0.2389, 0.6071], ["O", 0.2101, 0.4003, 0.3542], ["O", 0.4108, 0.3659, 0.9534], ["O", 0.244, 0.6585, 0.7039], ["O", 0.0783, 0.6629, 0.5044], ["Al", 0.52, 0.5373, 0.724], ["Al", 0.2821, 0.493, 0.2134], ["O", 0.2224, 0.7993, 0.1176], ["Al", 0.7284, 0.4409, 0.1928], ["Al", 0.4174, 0.4568, 0.4734], ["O", 0.6001, 0.7883, 0.8769], ["O", 0.4641, 0.6919, 0.6954], ["O", 0.1445, 0.0651, 0.2701], ["O", 0.091, 0.8258, 0.7503], ["Si", 0.4736, 0.0045, 0.1516], ["O", 0.4381, 0.9798, 0.8084], ["Si", 0.2379, 0.1277, 0.187], ["O", 0.0775, 0.9719, 0.498], ["Al", 0.4773, 0.1591, 0.5331], ["Al", 0.8987, 0.6099, 0.0643], ["O", 0.9555, 0.4598, 0.0406], ["O", 0.9371, 0.4607, 0.7963], ["O", 0.3183, 0.7778, 0.9023], ["O", 0.8139, 0.108, 0.5561], ["O", 0.3866, 0.3006, 0.48], ["Al", 0.2478, 0.5108, 0.6653], ["O", 0.483, 0.9424, 0.2784], ["Al", 0.0915, 0.816, 0.5798], ["Al", 0.4667, 0.935, 0.4322], ["O", 0.4979, 0.2085, 0.6839], ["Al", 0.8104, 0.9737, 0.2431], ["O", 0.1144, 0.6189, 0.9136], ["Al", 0.1578, 0.5432, 0.4163], ["O", 0.9431, 0.0064, 0.7052], ["O", 0.7635, 0.306, 0.1154], ["O", 0.6784, 0.7628, 0.5431], ["O", 0.3176, 0.2118, 0.8444], ["Al", 0.7002, 0.124, 0.4464], ["O", 0.6162, 0.2496, 0.4987], ["O", 0.2163, 0.4333, 0.0832], ["Al", 0.6936, 0.1651, 0.1484], ["O", 0.1933, 0.613, 0.2741], ["O", 0.3271, 0.0226, 0.1289], ["O", 0.7304, 0.1135, 0.2935], ["O", 0.5797, 0.0323, 0.4862], ["Si", 0.2621, 0.2689, 0.4002], ["O", 0.8008, 0.8063, 0.7673], ["O", 0.5458, 0.1265, 0.1278], ["Al", 0.3439, 0.7349, 0.594], ["O", 0.8935, 0.9747, 0.3795], ["O", 0.9797, 0.3224, 0.2419], ["Al", 0.4331, 0.3128, 0.7946], ["O", 0.3943, 0.5792, 0.1225], ["O", 0.8579, 0.6844, 0.3834], ["O", 0.6056, 0.6484, 0.3241], ["Al", 0.4731, 0.4936, 0.0134], ["O", 0.4847, 0.9191, 0.0324], ["Si", 0.9224, 0.0493, 0.0466], ["Al", 0.1819, 0.7247, 0.8308], ["O", 0.0185, 0.6771, 0.1307], ["O", 0.5808, 0.3939, 0.7636]]}, "structure_after_r2scan": {"lattice_angstrom": [[11.53, 0.189, -0.146], [0.189, 10.814, 0.182], [-0.146, 0.182, 11.076]], "sites_fractional": [["O", 0.2893, 0.5546, 0.5156], ["Al", 0.8176, 0.4784, 0.7165], ["O", 0.7378, 0.8512, 0.2237], ["O", 0.8074, 0.675, 0.9542], ["Al", 0.7479, 0.7051, 0.2779], ["O", 0.4925, 0.5962, 0.8884], ["Si", 0.0547, 0.3677, 0.7658], ["Si", 0.7263, 0.711, 0.842], ["Al", 0.927, 0.313, 0.1059], ["O", 0.1852, 0.1801, 0.4699], ["O", 0.3272, 0.1991, 0.2752], ["Al", 0.1049, 0.4931, 0.992], ["O", 0.3705, 0.0371, 0.5076], ["Al", 0.568, 0.6785, 0.4815], ["O", 0.4157, 0.4895, 0.3289], ["O", 0.3805, 0.4383, 0.7104], ["Al", 0.3066, 0.0519, 0.8122], ["Al", 0.5794, 0.9567, 0.8828], ["O", 0.0781, 0.8149, 0.3256], ["Si", 0.9416, 0.6037, 0.4734], ["O", 0.1265, 0.4224, 0.6525], ["O", 0.2063, 0.2001, 0.0702], ["O", 0.7862, 0.5863, 0.1757], ["O", 0.7036, 0.5896, 0.7582], ["O", 0.1451, 0.3759, 0.8846], ["Al", 0.4482, 0.7595, 0.8402], ["O", 0.9391, 0.2722, 0.4974], ["O", 0.9614, 0.9797, 0.1593], ["Al", 0.264, 0.8917, 0.0186], ["O", 0.7801, 0.0634, 0.0761], ["O", 0.9621, 0.1922, 0.0165], ["Al", 0.2693, 0.3054, 0.9746], ["O", 0.2012, 0.051, 0.6947], ["O", 0.9418, 0.9789, 0.9123], ["O", 0.2354, 0.8462, 0.5486], ["O", 0.8644, 0.5841, 0.5962], ["O", 0.0094, 0.233, 0.7413], ["Al", 0.0427, 0.9714, 0.3119], ["Al", 0.5064, 0.5721, 0.2373], ["O", 0.1918, 0.9919, 0.9097], ["O", 0.6995, 0.0284, 0.8265], ["Si", 0.9193, 0.3496, 0.375], ["Al", 0.9165, 0.9911, 0.5236], ["Al", 0.0783, 0.9966, 0.7858], ["O", 0.4411, 0.7763, 0.4647], ["Al", 0.8051, 0.747, 0.6035], ["Al", 0.8336, 0.9647, 0.7947], ["Si", 0.1128, 0.7376, 0.2118], ["O", 0.7854, 0.3987, 0.346], ["O", 0.9237, 0.8289, 0.561], ["O", 0.781, 0.3233, 0.6793], ["O", 0.9966, 0.4806, 0.4072], ["Al", 0.2163, 0.0283, 0.5368], ["O", 0.5333, 0.5324, 0.5543], ["O", 0.5838, 0.4732, 0.1405], ["Al", 0.6322, 0.2855, 0.6663], ["Al", 0.8947, 0.2081, 0.6346], ["O", 0.2163, 0.3977, 0.3489], ["O", 0.4128, 0.3703, 0.9578], ["O", 0.2404, 0.6583, 0.7066], ["O", 0.0717, 0.6522, 0.5092], ["Al", 0.5169, 0.5414, 0.7318], ["Al", 0.2855, 0.5003, 0.2167], ["O", 0.1994, 0.8064, 0.1251], ["Al", 0.7266, 0.4422, 0.2018], ["Al", 0.4175, 0.4535, 0.4849], ["O", 0.6063, 0.7919, 0.8598], ["O", 0.454, 0.7009, 0.6911], ["O", 0.1651, 0.042, 0.2597], ["O", 0.0886, 0.8377, 0.7401], ["Si", 0.4896, 0.0097, 0.1398], ["O", 0.4352, 0.95, 0.8157], ["Si", 0.252, 0.1162, 0.1809], ["O", 0.0706, 0.9794, 0.4967], ["Al", 0.4774, 0.1547, 0.5427], ["Al", 0.8956, 0.613, 0.0701], ["O", 0.965, 0.4623, 0.0513], ["O", 0.9456, 0.4581, 0.797], ["O", 0.309, 0.7793, 0.9097], ["O", 0.7988, 0.1013, 0.55], ["O", 0.3836, 0.2929, 0.485], ["Al", 0.2472, 0.5062, 0.6695], ["O", 0.4878, 0.9481, 0.2723], ["Al", 0.0848, 0.8159, 0.5694], ["Al", 0.4678, 0.9368, 0.4263], ["O", 0.5041, 0.1937, 0.698], ["Al", 0.8111, 0.9834, 0.2352], ["O", 0.1049, 0.6328, 0.9204], ["Al", 0.1547, 0.5348, 0.4189], ["O", 0.9386, 0.0304, 0.6932], ["O", 0.7669, 0.316, 0.1125], ["O", 0.673, 0.7653, 0.5386], ["O", 0.3291, 0.2045, 0.8528], ["Al", 0.6876, 0.1337, 0.4419], ["O", 0.6084, 0.2578, 0.5104], ["O", 0.2234, 0.4386, 0.0856], ["Al", 0.6877, 0.1776, 0.139], ["O", 0.1862, 0.6135, 0.2773], ["O", 0.3423, 0.0132, 0.1069], ["O", 0.7201, 0.1222, 0.2884], ["O", 0.5757, 0.035, 0.4815], ["Si", 0.2694, 0.26, 0.3946], ["O", 0.8025, 0.8058, 0.7551], ["O", 0.5414, 0.1474, 0.1212], ["Al", 0.3367, 0.728, 0.5819], ["O", 0.8988, 0.9937, 0.3657], ["O", 0.9733, 0.2947, 0.2558], ["Al", 0.4401, 0.3073, 0.8032], ["O", 0.3936, 0.5889, 0.1263], ["O", 0.8547, 0.6804, 0.3881], ["O", 0.6076, 0.647, 0.3264], ["Al", 0.4713, 0.5031, 0.0159], ["O", 0.5402, 0.9301, 0.0331], ["Si", 0.9192, 0.0548, 0.0361], ["Al", 0.1774, 0.7294, 0.829], ["O", 0.0024, 0.6885, 0.1416], ["O", 0.5795, 0.3882, 0.7751]]}, "run_times": ["r²SCAN and HSE06 on the channel's crystal in our DFT code (4 atoms): 11 s on 16 vCPUs (Intel Xeon).", "melt and quench of the insulator on the channel with PET-MAD, 10 runs (307 atoms): 1,272 to 2,550 s each on 16 vCPUs (AMD EPYC).", "r²SCAN relaxation of the stack in our DFT code, 10 runs (397 atoms): 247 to 591 s each on 16 vCPUs (AMD EPYC, Intel Xeon).", "melt, quench and vibrations of the glass with PET-MAD, on its energy's gradient, 6 runs (117 atoms): 5,749 to 5,872 s each on 4 vCPUs (AMD EPYC).", "r²SCAN relaxation of the glass in our DFT code, 6 runs (117 atoms): 71 to 146 s each on 16 vCPUs (AMD EPYC).", "levels of the glass in our DFT code, once with HSE06 and twice with dielectric-dependent PBE0, 6 runs (117 atoms): 137 to 496 s each on 16 vCPUs (AMD EPYC, Intel Xeon)."]}